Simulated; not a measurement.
{"formula": "Y2Nb4Ga3C3", "space_group": "C2/c", "property": "relaxed structure and formation energy", "method": {"name": "r²SCAN", "program": "dft", "known_error": "On alloys and other crystals with few anions or none in our tests, it missed measured formation enthalpies by 0.05 eV per atom and volumes by 1.5% on average. Its competing phases and elements may have used any of our builds. Put on one zero, their energies agreed within 0.13 meV per atom in nine of ten, but about one magnetic run in fifty ended in another state."}, "notes": ["A learned potential took the relaxation's first steps, and DFT finished it. No distortion of lower symmetry was looked for, except any that an order of spins or orbitals brings, so the crystal may be unstable against one.", "The hull is built from a list of measured and predicted phases of these elements, in the same method. Most of those were relaxed by a learned potential and then loosely by DFT, which in a few left the potential's cell as it was.", "In our tests the cohesive energies of 22 transition metals missed by 0.4 eV per atom on average, and a compound carries its elements' errors in proportion.", "The states at the Fermi level are averaged over about 0.1 eV.", "A label such as Nb1 counts that element's sites, in the structure's order.", "Our list of phases has no other structure of this formula, so none was compared."], "caution": "Some of these results are doubtful; see the notes after them.", "structure": {"cell": {"a": 9.767, "b": 5.623, "c": 14.291, "beta": 103.64}, "sites": [["Y", "8f", 0.04, 0.0801, 0.8849], ["Nb", "8f", 0.1115, 0.4047, 0.0806], ["Nb", "8f", 0.2283, 0.4222, 0.4195], ["Ga", "4e", 0, 0.4329, 0.25], ["Ga", "8f", 0.243, 0.156, 0.2524], ["C", "4c", 0.25, 0.25, 0], ["C", "8f", 0.0868, 0.2605, 0.4999]], "relaxed_in": "r²SCAN", "before_relaxation": {"source": "a calculated one from the Open Quantum Materials Database", "space_group": "C2/c", "cell": {"a": 9.797, "b": 5.643, "c": 14.379, "beta": 103.58}, "sites": [["Y", "8f", 0.0407, 0.0807, 0.8858], ["Nb", "8f", 0.1115, 0.405, 0.081], ["Nb", "8f", 0.2278, 0.4219, 0.4191], ["Ga", "4e", 0, 0.4308, 0.25], ["Ga", "8f", 0.2426, 0.1554, 0.2522], ["C", "4c", 0.25, 0.25, 0], ["C", "8f", 0.0864, 0.2593, 0.5]]}}, "values": {"formation_energy_eV_per_atom": -0.684, "energy_above_hull_meV_per_atom": 34, "cohesive_energy_eV_per_atom": 6.13, "band_gap_eV": 0.0, "states_at_fermi_level_per_eV_per_atom": 0.44, "unenhanced_sommerfeld_coefficient_mJ_per_K2_per_mol_of_atoms": 1.03, "density_g_per_cm3": 6.92, "volume_Å3_per_atom": 15.89, "magnetic_order": "ferromagnetic", "kind_of_order_is_decided_in_this_method": false, "net_moment_μB_per_formula_unit": 0.63, "dimensions_of_bonding": 3, "is_polar": false, "nearest_neighbours_Å": {"Nb–C": 2.16, "Y–C": 2.49, "Ga–Ga": 2.81}, "neighbours": {"Y": "3 C (1 at 2.49 and 2 at 2.50 Å), 8 Nb at 3.20 to 3.34 Å, 6 Ga at 3.27 to 3.54 Å and 2 Y at 3.67 and 3.75 Å", "Nb1 and Nb2": "3 C at 2.16 to 2.19 Å, 3 Ga at 2.85 to 2.88 Å, 5 Nb at 2.96 to 3.32 Å and 4 Y at 3.20 to 3.34 Å", "Ga1 and Ga2": "4 Ga at 2.81 to 2.83 Å, 4 Nb at 2.85 to 2.88 Å and 4 Y at 3.27 to 3.54 Å", "C1 and C2": "4 Nb at 2.16 to 2.19 Å and 2 Y at 2.49 to 2.50 Å [CNb₄Y₂ octahedron, angles 85 to 99°]"}, "lowest_mixture_of_other_formulas": [{"formula": "Nb6C5", "space_group": "P3_112", "share_of_atoms": 0.509, "formation_energy_eV_per_atom": -0.702, "structure_is_by_analogy": true}, {"formula": "YGa", "space_group": "Cmcm", "share_of_atoms": 0.204, "formation_energy_eV_per_atom": -0.764, "structure_is_from": "the Materials Project"}, {"formula": "YGa2", "space_group": "P6/mmm", "share_of_atoms": 0.194, "formation_energy_eV_per_atom": -0.773, "structure_is_from": "the Materials Project"}, {"formula": "Nb3GaC", "space_group": "Cmcm", "share_of_atoms": 0.093, "formation_energy_eV_per_atom": -0.582, "structure_is_from": "OQMD"}], "energy_above_that_mixture_meV_per_atom": 34}, "notes_on_the_results": {"notes": ["Through its 3 C, Y shares edges with 1 Y and 2 Nb, and corners with 1 Y (Y–C–Y 180°) and 8 Nb. Through its 3 C, each Nb shares edges with 1 Y and 2 Nb, and corners with 4 Y and 5 Nb (Nb–C–Nb 93 to 180°). That count leaves out Ga.", "The formation energy is relative to hcp Y (ferromagnetic in r²SCAN, unlike the real metal; the moments lower that metal by about 40 meV per Y atom), bcc Nb, α-Ga and graphite.", "The magnetic order is undecided, since the lowest states are too close to rank with confidence. DFT often gives a metal weak moments that the real one lacks, so this one's may not be real."]}, "run_times": {"relaxation_and_ground_state": ["The learned potential PET-MAD, first guess at the structure, which DFT may not use (24 atoms): 13 s on 4 vCPUs (AMD EPYC).", "r²SCAN single point (24 atoms, 24 k-points, spin-polarised): 23 s on 4 vCPUs (AMD EPYC).", "r²SCAN single point, 13 runs: from 12 s (24 atoms, 98 k-points, light settings) to 94 s (48 atoms, 60 k-points, spin-polarised, light settings) on 16 vCPUs, summing to 8.5 min.", "r²SCAN relaxation, 2 runs (24 atoms, 120 k-points, 5 steps): 17 s and 54 s (spin-polarised) on 16 vCPUs.", "r²SCAN single point with band energies (24 atoms, 243 k-points, bands at 164 k-points, spin-polarised): 2.7 min on 16 vCPUs (Intel Xeon).", "Together these used 3.3 vCPU-hours."]}}